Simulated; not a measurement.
{"formula": "ZnSnO3", "space_group": "R3c", "property": "core-level shift in X-ray photoemission", "of": {"line": "Sn 3d", "reference": "white tin, in space group 141"}, "method": {"name": "r²SCAN without spin–orbit coupling, with a core electron taken out of one atom in a supercell of 80 atoms, and the valence electrons relaxed (ΔSCF). Our own script subtracts the reference crystal's result", "program": "VASP 6.6.1, with our DFT code and pydefect 0.10.1 for a charged supercell's images", "known_error": "In our tests on 16 lines of oxides with a gap, 11 shifts were 0.4 to 1.5 eV above the measured ones, by 1.1 on average, and the others, which were Ti's and those of the narrow-gap Bi₂O₂Se, were up to 0.8 below them."}, "notes": ["The hole leaves the supercell charged. The screening part includes a correction of +0.50 eV for its periodic images, with the electrons' permittivity of 4.2 to 4.4 that our DFT code gives in r²SCAN.", "Counted from the valence band's top, as the known error's measurements of such crystals are too, a shift tells as much of that top as of the atom's charge. Counted from the Fermi level, as most spectra are, the line would lie higher by up to that top's real distance from the conduction band. The top is r²SCAN's, whose error differs between kinds of state, so a small shift between two crystals with unlike tops may be the functional's.", "A positive shift is a higher binding energy than the reference's. The initial-state part is from the level's depth in the ground state, and the screening part is positive where the hole is screened less well than in the reference. Satellites, vibrations and surfaces are left out.", "The level's depth is from the crystal's own cell, and the screening part from two runs of the supercell with the same settings, with the hole and without. There the hole's atom is a species of its own, and the others may have softer PAW files.", "The reference was calculated at its measured structure.", "The remaining notes are on the crystal's structure and ground state.", "The gap of an oxide of Zn, Cd, In or tetravalent Sn in r²SCAN is often half the real one."], "caution": "The crystal's structure or ground state is in some doubt; see the notes after the results.", "structure": {"cell": {"a": 5.27, "c": 14.021}, "sites": [["Zn", "6a", 0, 0, 0], ["Sn", "6a", 0, 0, 0.2179], ["O", "18b", 0.0358, 0.3569, 0.2876]], "relaxed_in": "r²SCAN", "starting_structure": "a calculated one from the Materials Project"}, "values": {"binding_energy_from_the_valence_band_top_eV": 484.52, "binding_energy_shift_eV": -0.38, "initial_state_part_eV": -2.12, "screening_part_eV": 1.74, "counted_from": "the valence band's top", "reference_counted_from": "the Fermi level"}, "ground_state": {"method": "r²SCAN", "program": "our DFT code", "energy_above_hull_meV_per_atom": 32, "magnetic_order": "none"}, "notes_on_the_results": {"notes": ["The remaining notes are on the crystal's structure and ground state.", "Only estimates put some other structures of this formula higher, so one may still be lower. They rest partly on a stored DFT result in VASP's r²SCAN+rVV10, shifted by a fit to the scale of our DFT code's r²SCAN, and partly on a structure that a learned potential relaxed, and DFT didn't."]}, "run_times": {"this_property": ["Our DFT code, r²SCAN DFPT permittivity and Born charges with their ground state (10 atoms, 196 k-points, 840-point k-mesh for the field's response in a reduced basis): 2.3 min on 16 vCPUs (AMD EPYC).", "pydefect, image-charge correction: 2 s on 4 vCPUs (AMD EPYC).", "Its runs, timed or not, include those on its reference."]}}